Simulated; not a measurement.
{"fragment": "CH2CHCCH", "formula": "C4H4", "face": "θ-CuAl₂(001)", "about": "Part of a network of reactions for the thermal atomic layer deposition of CuAl2 on itself. The slab was cut from the crystal at rev-vdW-DF2's lattice (a = 6.044, c = 4.870 Å), and is 7.1 Å thick, with its lowest 55% of atoms held and Al outermost. In rev-vdW-DF2 it had the lowest surface energy of 29 endings of 9 low-index faces that aren't polar, each in its smallest cell, at chemical potentials midway between those of the film's equilibria with its two neighbouring solids. In rev-vdW-DF2's tests of this slab with Cl, CO and an adatom, a finer k-mesh than the energies' moved an energy of adsorption by up to 0.07 eV (5.8%), a wider cell (where the site was the same) by 0.02 eV (1.8%), and more held layers by 0.10 eV (8.0%), where the percentages are of those energies' mean size. The film is taken to be this form of the crystal, though it may grow in another, or be amorphous.", "method": "Plane-wave PAW DFT. rev-vdW-DF2 made the structures and vibrations, from starts that learned potentials proposed, and r²SCAN+rVV10, optB88-vdW and RPBE are single points on those structures. optB88-vdW is close kin to rev-vdW-DF2, so their agreement shows little, and RPBE has no dispersion, so it binds large fragments too weakly. A star marks what is adsorbed. Each fragment is alone in its cell on a clean face, where a film that grows is crowded and rough. Energies are electronic, with no zero-point energy unless they say so. The slab is Al64Cu24, with its lowest 48 atoms held, in a cell of 1.46 nm² by 22.5 Å, with a dipole correction. Its k-mesh is 3×3 for structures and 3×3 for energies, which are extrapolated from a Gaussian smearing of 0.2 eV. Each energy had a search for lower electronic states. rev-vdW-DF2's also tested for a magnet, and the other methods have spin only where it found one. Free molecules and solids were relaxed in rev-vdW-DF2 too, in cells and meshes of their own, and each method has one cutoff for them and the slab. Atoms count as bonded within 1.22 times the sum of their covalent radii plus 0.1 Å, and hollows of different stacking aren't told apart. Wavenumbers are with the slab held still, so by the reduced mass the stretch of a bond to one of its atoms is too low, by up to about half where that atom is much the lighter.", "search": "The learned potential PET-MAD relaxed 112 starts, which were made by docking it at random sites. It then tried 64 changes to the lowest. Another learned potential relaxed 144 more starts. DFT relaxed 5 of the proposed structures.", "known_errors": ["Against 9 binding energies of H, O and small molecules on Ru, Rh and Ir, derived from measurements, the mean absolute error was 0.33 eV (29% of the mean size) in rev-vdW-DF2, 0.49 (43%) in r²SCAN+rVV10, 0.33 (29%) in optB88-vdW and 0.29 (25%) in RPBE. In rev-vdW-DF2, all of them were too strong. RPBE's error is mostly that of NH₃ and two alkanes, which it binds too weakly or not at all. In rev-vdW-DF2, 7 differences between them of over 0.2 eV (0.61 on average) were 25% off, and 100% had the right sign. So rev-vdW-DF2 missed our pass mark (0.2 eV and 25%, with differences under 50% off and 85% right in sign). Trends between faces are barely tested. No measured case had a halogen, a precursor or a large ligand, or was on Mo or a compound.", "A random 75 early fragments were searched again, about three times as hard and from another seed. In rev-vdW-DF2 that found a state over 0.1 eV lower (3% of a mean formation energy) in 6 of them, by at most 0.8 eV. The larger ones among them had had about 50 to 65 starts on PET-MAD, where later ones have 112."], "adsorption_energy_eV": {"reaction": "CH2CHCCH(g) → CH2CHCCH*", "rev-vdW-DF2": -2.65, "r²SCAN+rVV10": -2.81, "optB88-vdW": -2.71, "RPBE": -1.81, "range": "1.00 eV, 40% of their mean size (0.16 eV without RPBE)", "signs": "agree"}, "formation_energy_eV": {"reaction": "4 CH4(g) → CH2CHCCH* + 6 H2(g)", "rev-vdW-DF2": 4.25, "r²SCAN+rVV10": 4.82, "optB88-vdW": 4.08, "RPBE": 5.31, "range": "1.23 eV, 27% of their mean size (0.74 eV without RPBE)", "signs": "agree"}, "desorption": {"about": "Whole, by detailed balance with an ideal gas, assuming that every collision sticks with no barrier, on 15 sites a nm². It may react sooner. The adsorbate's atoms vibrate harmonically on a rigid slab, with imaginary modes and those under 50 cm⁻¹ raised to that, which understates the entropy of what is loosely bound.", "°C": [200, 300, 400], "rev-vdW-DF2_zero_point_change_on_adsorbing_eV": 0.02, "free_energy_of_adsorption_at_10_Pa_eV": {"rev-vdW-DF2": [-1.21, -0.91, -0.61], "r²SCAN+rVV10": [-1.37, -1.07, -0.77], "optB88-vdW": [-1.28, -0.98, -0.68], "RPBE": [-0.37, -0.07, 0.23]}, "log10_rate_constant_per_s": {"rev-vdW-DF2": [-8.9, -4.0, -0.6], "r²SCAN+rVV10": [-10.6, -5.4, -1.8], "optB88-vdW": [-9.6, -4.6, -1.1], "RPBE": [0.1, 3.4, 5.7], "range": [10.7, 8.8, 7.5], "range_without_RPBE": [1.7, 1.4, 1.2]}}, "in_rev-vdW-DF2": {"bonded": "C to 2 Al; C to 1 Al (×2)", "bonds_to_the_slab_Å": {"C1–Al(s)": [2.01, 2.02], "C3–Al(s)": [1.99], "C6–Al(s)": [2.09]}, "own_bonds_Å": {"C1–H2": 1.11, "C1–C3": 1.48, "C3–C4": 1.37, "C4–H5": 1.1, "C4–C6": 1.49, "C6–H7": 1.1, "C6–H8": 1.1}, "bader_charge_e": -2.61, "bader_charges_e": {"C1": -1.29, "H2": 0.02, "C3": -0.69, "C4": -0.05, "H5": -0.0, "C6": -0.58, "H7": 0.0, "H8": -0.0}, "work_function_eV": {"clean": 4.06, "with_it": 4.15}, "largest_move_of_a_slab_atom_Å": 0.65, "wavenumbers_cm-1": "120 197 234 316 349 416 435 501 565 623 681 789 922 978 1036 1059 1118 1257 1392 1444 2920 2925 2928 2993", "poses_and_their_eV_above_it_on_the_structures_mesh": [["C to 2 Al; C to 1 Al (×2)", 0.0], ["C to 2 Al (×2); C to 1 Al", 0.04], ["C to 2 Al; C to 1 Al (×3)", 0.29], ["C to 1 Al and 1 Cu (×2); C to 1 Al (×2)", 0.44]], "structure_Å": "C1 0.00 0.00 1.47; H2 0.57 0.40 2.33; C3 -0.68 -1.31 1.64; C4 -0.32 -2.34 2.47; H5 0.56 -2.22 3.12; C6 -0.94 -3.69 2.44; H7 -2.02 -3.67 2.67; H8 -0.46 -4.38 3.15; Al(s) 1.22 -0.73 0.02; Al(s) -0.87 1.31 0.22; Al(s) -1.93 -1.74 0.15; Al(s) -0.81 -4.53 0.53"}, "run_times": ["a search for a fragment's poses with the learned potential PET-MAD (96 atoms): 556 s on 16 vCPUs (AMD EPYC).", "relaxations with a learned potential, and not DFT (96 atoms): 34 s on one shared H100.", "rev-vdW-DF2 relaxation of a slab, 6 runs (88 to 96 atoms): 45 to 166 s each on 16 vCPUs (AMD EPYC).", "rev-vdW-DF2 single point on a slab, with a search for lower electronic states, 4 runs (88 to 96 atoms): 23 to 243 s each on 16 vCPUs (AMD EPYC).", "r²SCAN+rVV10 single point on a slab, with a search for lower electronic states, 2 runs (88 to 96 atoms): 96 to 204 s each on 16 vCPUs (AMD EPYC).", "optB88-vdW single point on a slab, with a search for lower electronic states, 2 runs (88 to 96 atoms): 29 to 52 s each on 16 vCPUs (AMD EPYC).", "RPBE single point on a slab, with a search for lower electronic states, 2 runs (88 to 96 atoms): 28 s each on 16 vCPUs (AMD EPYC).", "rev-vdW-DF2 force constants of an adsorbate by finite differences in the DFT code, 2 runs (96 atoms): 608 to 834 s each on 16 vCPUs (AMD EPYC)."]}